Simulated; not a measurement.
{"formula": "Na2CdCl4", "space_group": "Pbam", "property": "spin–orbit splittings at the band edges", "method": {"name": "r²SCAN with spin–orbit coupling", "program": "dft", "known_error": "In our tests on 11 semiconductors with no atom heavier than tellurium, r²SCAN's split-off energies were typically 5% under the measured ones (in Carrier and Wei, arXiv:cond-mat/0403409), while its gaps are usually too narrow, and its spin splittings have had only one test against measurement (Sakano et al., arXiv:1205.3005)."}, "notes": ["The bands, and so the gap, were made self-consistent with spin–orbit coupling, with no atom moved.", "The crystal has an inversion, which with time reversal keeps every level twofold, so no band's spins are split.", "Coordinates of k are in the reciprocal axes of the conventional cell.", "The remaining notes are on the crystal's structure and ground state.", "The gap of a halide in r²SCAN is typically 25 to 35% too narrow, by our tests."], "caution": "The crystal's structure or ground state is in some doubt; see the notes after the results.", "structure": {"cell": {"a": 7.002, "b": 11.986, "c": 3.928}, "sites": [["Na", "4g", 0.0877, 0.3178, 0], ["Cd", "2b", 0, 0, 0.5], ["Cl", "4g", 0.2478, 0.0434, 0], ["Cl", "4h", 0.1254, 0.7964, 0.5]], "relaxed_in": "r²SCAN", "starting_structure": "a calculated one from the Materials Project"}, "values": {"r²SCAN_gap_without_the_coupling_eV": 4.39, "r²SCAN_gap_with_the_coupling_eV": 4.38, "valence_top_at": "near k = (0.31, 0, 0)", "conduction_bottom_at": "Γ", "valence_spin_splitting_meV": 0, "valence_spin_splitting_coefficient_α_eV_Å": 0, "conduction_spin_splitting_meV": 0, "conduction_spin_splitting_coefficient_α_eV_Å": 0}, "ground_state": {"method": "r²SCAN", "program": "dft", "energy_above_hull_meV_per_atom": 5, "magnetic_order": "none"}, "notes_on_the_results": {"notes": ["Without the coupling, neither edge is a threefold level that lies clear of the other bands, so no split-off energy is given.", "The remaining notes are on the crystal's structure and ground state.", "Learned potentials relaxed some other structures of this formula and put them higher, and DFT didn't calculate them, so one may still be lower."]}, "run_times": {"this_property": ["r²SCAN+SOC single point with band energies (14 atoms, 30 k-points, with a search for the band edges over many further k-points): 17 s on 16 vCPUs (AMD EPYC)."]}}